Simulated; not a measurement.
{"formula": "V2GeC", "space_group": "P6_3/mmc", "property": "the optical frequencies, with the atoms that move in each", "method": {"name": "lattice dynamics at Γ, starting from the crystal as relaxed in revPBE", "program": "our DFT code", "run_in": "revPBE", "as_run": ["Our DFT code calculated the vibrations at Γ by perturbation theory in revPBE, for the relaxed crystal."], "in_general": "The harmonic frequencies at the zone centre of the primitive cell are calculated in the ground state's own method and magnetic order, for a metal or an insulator. They leave out the longitudinal shift, anharmonicity and the rest of the zone, so they can't show that a crystal is stable. Against 15 or more crystals' measurements, r²SCAN's and HSE06's highest frequency was typically 2 or 3% off, more if soft. Our DFT code gives the force constants, or VASP the forces on displaced atoms, from which our own scripts take them. The scripts impose the crystal's symmetry and the acoustic sum rule, and find the modes."}, "notes": ["Our DFT code calculated the vibrations at Γ by perturbation theory in revPBE, for the relaxed crystal."], "structure": {"cell": {"a": 3.017, "c": 12.282}, "sites": [["V", "4f", "1/3", "2/3", 0.5873], ["Ge", "2c", "1/3", "2/3", 0.25], ["C", "2a", 0, 0, 0]], "relaxed_in": "revPBE", "starting_structure": "a calculated one from the Materials Project"}, "values": {"lowest_optical_vibration_at_Γ_in_cm⁻¹": 109, "highest_vibration_at_Γ_without_the_longitudinal_shift_in_cm⁻¹": 664}, "notes_on_the_results": {"notes": ["Optical vibrations at Γ in cm⁻¹, each with the element that has the largest share of its kinetic energy: 109 (×2, 97% Ge), 111 (×2, 90% V), 146 (×2, 61% Ge), 153 (91% V), 187 (90% Ge), 251 (×2, 97% V), 255 (×2, 100% V), 269 (61% Ge), 308 (100% V), 341 (90% V), 614 (91% C), 615 (90% C), 660 (×2, 90% C), 664 (×2, 90% C).", "Each element's frequency in cm⁻¹, if one of its atoms moved in every primitive cell, all in step, with the other atoms held, as a root mean square over sites and directions: V 255, Ge 153 and C 616. That leaves out the forces between an atom and its own copies, the nearest 3.0 Å away, so an atom that moved alone could be far faster. The root mean square of all the frequencies at Γ, with the three acoustic ones as zero, is 365 cm⁻¹."]}, "run_times": {"this_calculation": ["Our DFT code, revPBE DFPT Γ-point phonons with their ground state (8 atoms, 1,024 k-points): 78 s on 16 vCPUs (AMD EPYC)."]}}